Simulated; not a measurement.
{"step": "Ni(tmeda)Cl2* + Al(CH3)2* → Ni(tmeda)Cl* + Al(CH3)2Cl*", "abbreviations": {"tmeda": "tetramethylethylenediamine, C6H16N2"}, "face": "Ni₂Al₃(10-11)", "about": "Part of a network of reactions for the thermal atomic layer deposition of Ni2Al3 on itself. The slab was cut from the crystal at rev-vdW-DF2's lattice (a = 4.023, c = 4.895 Å), and is 8.5 Å thick, with its lowest 56% of atoms held and Al outermost. In rev-vdW-DF2 it had the lowest surface energy of 27 endings of 9 low-index faces that aren't polar, each in its smallest cell, at chemical potentials midway between those of the film's equilibria with its two neighbouring solids. In rev-vdW-DF2's tests of this slab with Cl, CO and an adatom, a finer k-mesh than the energies' moved an energy of adsorption by up to 0.01 eV (0.9%), a wider cell (where the site was the same) by 0.01 eV (0.9%), and more held layers by 0.04 eV (2.9%), where the percentages are of those energies' mean size.", "method": "Plane-wave PAW DFT in our DFT code. rev-vdW-DF2 made the structures and vibrations, from starts that learned potentials proposed, and r²SCAN+rVV10, optB88-vdW and RPBE are single points on those structures. optB88-vdW is close kin to rev-vdW-DF2, so their agreement shows little, and RPBE has no dispersion, so it binds large fragments too weakly. A star marks what is adsorbed. Each fragment is alone in its cell on a clean face, where a film that grows is crowded and rough. Energies are electronic, with no zero-point energy unless they say so. The slab is Al96Ni48, with its lowest 80 atoms held, in a cell of 1.93 nm² by 27.5 Å, with a dipole correction. Its k-mesh is 2×2 shifted for structures and 3×3 for energies, which are extrapolated from a Gaussian smearing of 0.2 eV. Each energy had a search for lower electronic states. rev-vdW-DF2's also tested for a magnet, and the other methods have spin only where it found one. Wavenumbers are with the slab held still, so by the reduced mass the stretch of a bond to one of its atoms is too low, by up to about half where that atom is much the lighter. Reactants and products are each at their lowest found, and apart, from runs that aren't among those timed here. For a metal complex that any cycle doses, a whole silane, H2, O2, O3 and N2O, that is only among the forms in which it lands from the gas. Atoms count as bonded within 1.22 times the sum of their covalent radii plus 0.1 Å, and hollows of different stacking aren't told apart.", "search": "The learned potential PET-MAD began 18 scans and 40 guesses with the bonds half made, and refined the lowest, which it also tried at 24 other places. Another learned potential climbed from 32 copies of the lowest tops. DFT tried 2 of the lowest paths, and a lower one may exist. Moves between sites and conformers are taken to be faster than the step. One calculator jumped between all these structures, which is the likely cause of any warning on its trajectory's energy.", "known_errors": ["Against 15 barriers of small molecules on Ru, Rh, Ir and NiAl, derived from measurements (three are those of functionals that match molecular beams, one of them RPBE), the mean absolute error was 0.41 eV (46% of the mean size) in rev-vdW-DF2, 0.50 (55%) in r²SCAN+rVV10, 0.35 (39%) in optB88-vdW and 0.16 (18%) in RPBE. On average rev-vdW-DF2 put the 7 from the gas 0.56 eV (77%) too low, the 5 splittings on the surface 0.29 eV (31%) too low and the 3 recombinations 0.28 eV (22%) too high. In rev-vdW-DF2, 29 differences between them of over 0.2 eV (0.87 on average) were 58% off, and 86% had the right sign. So rev-vdW-DF2 missed our pass mark (0.2 eV and 25%, with differences under 50% off and 85% right in sign). RPBE met it. Trends between faces are barely tested. No measured case had a halogen, a precursor or a large ligand, or was on Mo or a silicide.", "In all 26 whole reactions that were checked against tabulated enthalpies (of metal halides, carbonyls and RuO₄), all four methods put the way from the gaseous precursor to the film too far uphill, by a mean 1.6 to 1.9 eV a molecule (47% to 57% of the mean size). Their spread doesn't show this error, and how it's shared among the steps is unknown.", "A random 162 steps were searched again on PET-MAD alone, about three times as hard and from another seed. In rev-vdW-DF2 its top was over 0.1 eV lower (about 14% of a typical barrier) in 24, and that much higher in 11. Only 10 of the lower ones were converged saddles that lead to the products, and those were at most 0.5 eV lower.", "As a test of the program alone, VASP made r²SCAN+rVV10 single points on the same structures for 1099 steps of smaller fragments without spin. Its barriers differed from our DFT code's by a mean 0.004 eV (0.6% of their mean size), and by at most 0.03."], "outcome": "The top is a saddle that was converged on DFT's forces, with a negative curvature along its mode. DFT relaxations from its two sides gave the structures before and after it. Those could stop at 0.05 eV/Å, so either may be a shelf and no true minimum.", "top_above_the_reactants_eV": {"r²SCAN+rVV10": 1.49, "optB88-vdW": 1.35, "RPBE": 1.25}, "reaction_energy_eV": {"rev-vdW-DF2": -0.54, "r²SCAN+rVV10": -0.47, "optB88-vdW": -0.58, "RPBE": -0.69, "range": "0.22 eV, 39% of their mean size (0.11 eV without RPBE)", "signs": "agree"}, "rates": {"about": "By transition-state theory, at kT/h over the highest in free energy of the top and the two sides, with no tunnelling, diffusion or count of equivalent paths. Where two fragments meet, a constant is per site, and is to be multiplied by both coverages. The adsorbate's atoms vibrate harmonically on a rigid slab, with imaginary modes and those under 50 cm⁻¹ raised to that, which understates the entropy of what is loosely bound.", "°C": [200, 300, 400], "forward": {"rev-vdW-DF2_zero_point_change_to_the_top_eV": -0.03, "rev-vdW-DF2_prefactor_over_the_top_at_300_°C_per_s": "9.8e+12", "log10_rate_constant_per_s": {"rev-vdW-DF2": [-1.2, 1.3, 3.0], "r²SCAN+rVV10": [-2.6, 0.1, 2.1], "optB88-vdW": [-1.1, 1.4, 3.1], "RPBE": [0.0, 2.3, 3.9], "range": [2.6, 2.2, 1.8], "range_without_RPBE": [1.5, 1.3, 1.0]}}, "backward": {"rev-vdW-DF2_zero_point_change_to_the_top_eV": -0.03, "rev-vdW-DF2_prefactor_over_the_top_at_300_°C_per_s": "2.0e+13", "log10_rate_constant_per_s": {"rev-vdW-DF2": [-6.7, -3.2, -0.7], "r²SCAN+rVV10": [-7.3, -3.7, -1.1], "optB88-vdW": [-6.9, -3.4, -0.9], "RPBE": [-7.0, -3.5, -0.9], "range": [0.6, 0.5, 0.4], "range_without_RPBE": [0.6, 0.5, 0.4]}}}, "in_rev-vdW-DF2": {"apart": {"Ni(tmeda)Cl2*": "Ni to 4 Al; N to 1 Al; Cl to 1 Al (×2)", "Al(CH3)2*": "Al to 4 Al; C to 1 Al", "Al(CH3)2Cl*": "Al to 2 Al; C to 1 Al; Cl to 1 Al", "Ni(tmeda)Cl*": "Ni to 4 Al; N to 1 Al; Cl to 1 Al"}, "along_the_path": {"before": {"eV_against_the_top_on_the_structures_mesh": -0.11, "parting_Ni1–Cl27_Å": 2.47, "forming_Cl27–Al28_Å": 4.08, "bonded": "Ni to 4 Al; Cl to 1 Al (×2); Al to 4 Al and 1 Ni; C to 1 Al"}, "top": {"eV_against_the_top_on_the_structures_mesh": 0.0, "parting_Ni1–Cl27_Å": 3.15, "forming_Cl27–Al28_Å": 3.69, "bonded": "Ni to 4 Al; Cl to 1 Al; Cl to 2 Al; Al to 4 Al and 1 Ni; C to 1 Al"}, "after": {"eV_against_the_top_on_the_structures_mesh": -0.78, "parting_Ni1–Cl27_Å": 4.93, "forming_Cl27–Al28_Å": 2.3, "bonded": "Ni to 4 Al; Cl to 1 Al (×2); Al to 4 Al and 1 Ni; C to 1 Al"}}, "at_the_top": {"bonds_to_the_slab_Å": {"Ni1–Al(s)": [2.35, 2.37, 2.5, 2.53], "Cl26–Al(s)": [2.33], "Cl27–Al(s)": [2.36, 2.83], "Al28–Al(s)": [2.59, 2.71, 2.73, 2.8], "Al28–Ni(s)": [2.64], "C29–Al(s)": [2.27]}, "own_bonds_Å": {"C2–N6": 1.46, "N6–C7": 1.46, "N6–C11": 1.46, "C11–C14": 1.52, "Ni1–N17": 2.17, "C14–N17": 1.5, "N17–C18": 1.48, "N17–C22": 1.49, "Ni1–Cl26": 2.4, "Al28–C29": 2.1, "Al28–C33": 1.98}, "bader_charge_e": -2.79, "bader_charges_e": {"Ni1": -1.17, "C2": 0.32, "N6": -0.96, "C7": 0.33, "C11": 0.35, "C14": 0.28, "N17": -0.92, "C18": 0.29, "C22": 0.29, "Cl26": -0.75, "Cl27": -0.82, "Al28": 1.48, "C29": -0.92, "C33": -0.7}, "work_function_eV": {"clean": 3.88, "with_it": 3.49}, "d_band_centre_of_the_bonded_atoms_when_clean_eV": -2.23, "largest_move_of_a_slab_atom_Å": 0.39, "wavenumbers_cm-1": "39i 32 50 63 71 74 81 86 92 93 101 115 123 131 139 151 157 161 178 188 195 198 202 205 224 246 247 264 265 274 328 344 348 381 418 427 443 451 468 516 571 611 626 649 667 753 781 899 927 979 1007 1024 1029 1071 1076 1088 1118 1139 1156 1157 1191 1197 1212 1245 1281 1295 1358 1363 1371 1376 1380 1383 1389 1395 1408 1414 1419 1424 1425 1429 1433 1440 1442 1446 1450 1457 2788 2811 2820 2877 2883 2895 2911 2922 2931 2940 2964 2964 2981 2986 2999 3000 3003 3004 3005 3014 3040 3054"}}, "notes": ["Whatever has over nine atoms other than H is in a wider cell than the rest. Each energy is taken against its own cell's clean slab."], "run_times": ["a search for a fragment's poses with the learned potential PET-MAD (171 atoms): 2,058 s on 16 vCPUs (Intel Xeon).", "a search for a step's saddles with the learned potential PET-MAD (180 atoms): 5,481 s on 16 vCPUs (Intel Xeon).", "rev-vdW-DF2 search for a saddle and its ends in our DFT code, with the learned potential PET-MAD choosing the steps, 3 runs (180 atoms): 1,188 to 15,288 s each on 16 vCPUs (AMD EPYC, Intel Xeon).", "rev-vdW-DF2 relaxation of a slab in our DFT code (144 atoms): 128 s on 16 vCPUs (Intel Xeon).", "rev-vdW-DF2 single point on a slab in our DFT code, with a search for lower electronic states, 2 runs (144 atoms): 99 to 707 s each on 16 vCPUs (AMD EPYC, Intel Xeon).", "r²SCAN+rVV10 single point on a slab in our DFT code, with a search for lower electronic states, 2 runs (144 to 180 atoms): 380 to 413 s each on 16 vCPUs (Intel Xeon).", "optB88-vdW single point on a slab in our DFT code, with a search for lower electronic states, 2 runs (144 to 180 atoms): 102 to 546 s each on 16 vCPUs (AMD EPYC, Intel Xeon).", "RPBE single point on a slab in our DFT code, with a search for lower electronic states, 2 runs (144 to 180 atoms): 76 to 94 s each on 16 vCPUs (AMD EPYC).", "searches for saddles and their ends with a learned potential, and not DFT (180 atoms): 52 s on one shared H100.", "rev-vdW-DF2 relaxation of a held top in our DFT code, with the learned potential PET-MAD choosing the steps (180 atoms): 101 s on 16 vCPUs (AMD EPYC).", "a run of our DFT code that needed more memory (180 atoms): 262 s on 16 vCPUs (AMD EPYC).", "rev-vdW-DF2 single point on a slab in our DFT code, with a search for lower electronic states (180 atoms): 397 s on 32 vCPUs (Intel Xeon).", "rev-vdW-DF2 force constants of an adsorbate by finite differences in our DFT code, 6 runs (180 atoms): 967 to 4,253 s each on 16 vCPUs (AMD EPYC, Intel Xeon)."]}